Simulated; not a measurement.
{"reaction": "B(OtBu)3 + NH3 → B(NH2)(OtBu)2 + tBuOH", "what": "Exchange of OtBu in tris(tert-butoxy)borane with NH3, in the gas", "ligands": {"OtBu": "tert-butoxo", "NH2": "amido"}, "about": "Each species is calculated as one uncharged molecule in vacuum, in its lowest form found, whatever its form in a real solid, liquid or vapour. Molecules are chosen to fill series, and some have never been made.", "series": ["Exchange of OtBu in M(OtBu)3 with NH3, in the gas", "Exchange of X in BX3 with NH3, in the gas", "Exchange of OtBu in B(OtBu)3 with a co-reactant, in the gas"], "method": {"program": "The DFT code, in Gaussian basis sets, with all electrons and scalar relativity (X2C).", "structures": "Shapes, conformers and spins were searched with the learned potential OrbMol-v2. The lowest few of each spin were then relaxed in PBE0-D3(BJ), which also gave the harmonic vibrations. That used x2c-TZVPPall on C and H, and the energies' basis on other atoms.", "energies": "Single points on those structures, each with a search for lower electronic states, in x2c-TZVPPall (quadruple zeta from K on) with added diffuse functions, and with no counterpoise correction. Open shells are unrestricted, and so is a singlet where that lowers it. Each species has the spin that is lowest in ωB97M-V, which is the main method. ωB97M(2) is a double hybrid.", "CCSD(T)": "On restricted Hartree–Fock orbitals, in x2c-TZVPPall, plus MP2's change on going to x2c-QZVPPall with added diffuse functions. Hf to Hg instead have cc-pwCVTZ-PP and cc-pwCVQZ-PP, with core potentials. The valence is correlated, with any shells just under it, and the rest is frozen. It isn't extrapolated to a complete basis.", "thermal_terms": "An ideal gas at 1 bar, of rigid rotors with PBE0-D3(BJ)'s unscaled harmonic vibrations. The entropy of modes under about 100 cm⁻¹ is damped by Grimme's formula. Only one conformer counts, so entropies and free energies of floppy molecules are rough. All the methods share these terms, and the spin–orbit shift.", "charges_and_bond_orders": "Intrinsic charges and spin populations come from the DFT code's own form of intrinsic atomic orbitals, and bond orders are Wiberg–Mayer indices in similar orbitals.", "spin_orbit_coupling": "Only degenerate radicals' first-order lowering is counted, from their PBE0 orbitals, or for a free atom from the DFT code's built-in PBE atom."}, "check_against_measurements": "This reaction counts as unchecked, as the check had too few cases like it. On 30 measured exchange enthalpies (nearly all the mean, per ligand, of replacing all of a centre's halides, methyls or hydrides with HF or water), ωB97M-V is off by a mean of 5 kJ/mol (11%), and passes the marks that were set beforehand.", "check_of_the_search": "Of 139 random reactions that were searched again, with 2.5 times the effort and other random starts, 0 of 263 species and 2 of 32 saddles came out over 4 kJ/mol lower. The largest fall in a barrier was 41 kJ/mol (13%). The reaction enthalpies moved by a mean of 0.1 kJ/mol (0.04%). That leaves out 1 whose repeat hadn't ended.", "products_less_reactants": {"enthalpy_at_298_K_kJ_per_mol": {"ωB97M-V": 41.2, "PBE0-D3(BJ)": 34.9, "r²SCAN-D4": 39.6, "ωB97M(2)": 40.5, "CCSD(T)": 42.8}, "agreement": "The 5 values agree on its sign. They span 8 kJ/mol, or 19% of ωB97M-V's.", "its_parts_kJ_per_mol": {"ωB97M-V electronic energy": 41.5, "spin–orbit shift": 0.0, "PBE0-D3(BJ) zero-point energy": 2.6, "heating to 298 K": -2.9}, "PBE0-D3(BJ)_entropy_at_298_K_J_per_mol_K": 51, "ωB97M-V_Gibbs_energy_at_1_bar_kJ_per_mol": {"298 K": 26, "500 K": 13, "700 K": 0}, "D3(BJ)_dispersion's_part_of_PBE0's_value_kJ_per_mol": 10.2}, "barrier": {"path": "One step, in the reactant's spin, in which one molecule of the co-reactant binds to the centre, and passes a hydrogen to the leaving ligand's donor atom. No other mechanism was searched, and one may be faster. Any complex of the two reactants isn't calculated here. Where a Lewis acid meets a base such as NH3 or H2O, the barrier from their complex can be higher by 100 kJ/mol or more.", "search": "It's the lowest found in 48 tries with the learned potential OrbMol-v2, refined in PBE0-D3(BJ). Only the potential's own saddle, which lies close by, was followed downhill to both sides.", "check_against_measurements": "This kind of step is unchecked, as the check had no such case. A check on 9 measured activation energies (of β-hydride elimination from alkyls of B, Al and Ga, and of the decay of SiH4, Si2H6 and GeH4) missed its marks, as only 5 gave a saddle in PBE0. With ωB97M-V added for such saddles, 9 of the same cases give one, and ωB97M-V is off by a mean of 10 kJ/mol (6.3%), and most on Si2H6, whose saddle lies under its products. Its changes between like molecules are 83% off, and too few are clear for a verdict.", "from_the_separate_reactants_to_the_saddle_without_tunnelling": {"enthalpy_at_298_K_kJ_per_mol": {"ωB97M-V": 112.2, "PBE0-D3(BJ)": 104.0, "r²SCAN-D4": 105.1, "ωB97M(2)": 116.4, "CCSD(T)": 116.3}, "agreement": "The 5 values agree on its sign. They span 12 kJ/mol, or 11% of ωB97M-V's.", "its_parts_kJ_per_mol": {"ωB97M-V electronic energy": 119.8, "spin–orbit shift": 0.0, "PBE0-D3(BJ) zero-point energy": -1.4, "heating to 298 K": -6.2}, "PBE0-D3(BJ)_entropy_at_298_K_J_per_mol_K": -158, "ωB97M-V_Gibbs_energy_at_1_bar_kJ_per_mol": {"298 K": 159, "500 K": 191, "700 K": 222}, "D3(BJ)_dispersion's_part_of_PBE0's_value_kJ_per_mol": -17.7}, "saddle_in_PBE0-D3(BJ)": {"imaginary_wavenumber_cm⁻¹": 1239, "breaking": [{"bond": "N–H", "length_Å": 1.343, "order": 0.37}, {"bond": "B–O", "length_Å": 1.633, "order": 0.59}], "forming": [{"bond": "O–H", "length_Å": 1.162, "order": 0.44}, {"bond": "B–N", "length_Å": 1.598, "order": 0.75}], "moving_hydrogen's_intrinsic_charge_e": 0.37, "centre's_intrinsic_charge_e": 0.59, "atoms_Å": "B 0.000 0.000 0.000; C 1.784 -1.672 -1.697; C 0.365 -1.308 -2.120; C -0.340 -2.540 -2.669; C 0.390 -0.215 -3.182; O -0.416 -0.898 -1.005; H 2.295 -0.804 -1.280; H 2.354 -2.029 -2.557; H 1.768 -2.467 -0.949; H 0.174 -2.923 -3.552; H -1.366 -2.291 -2.946; H -0.371 -3.327 -1.914; H -0.630 0.044 -3.476; H 0.924 -0.558 -4.071; H 0.876 0.679 -2.797; C -2.892 1.060 -0.940; C -2.714 0.443 0.436; C -3.168 -1.009 0.449; C -3.466 1.247 1.484; O -1.324 0.525 0.799; H -2.325 0.500 -1.681; H -3.948 1.047 -1.216; H -2.548 2.094 -0.944; H -2.599 -1.589 -0.275; H -3.028 -1.444 1.441; H -4.230 -1.073 0.203; H -4.538 1.234 1.278; H -3.303 0.828 2.479; H -3.126 2.284 1.487; C 0.071 3.283 -0.001; C 1.185 2.263 0.202; C 1.476 2.107 1.690; C 2.445 2.730 -0.514; O 0.836 1.042 -0.424; H 0.379 4.266 0.360; H -0.827 2.981 0.536; H -0.168 3.362 -1.063; H 1.783 3.067 2.109; H 0.592 1.774 2.235; H 2.295 1.401 1.855; H 2.249 2.840 -1.581; H 2.786 3.691 -0.122; H 3.245 1.998 -0.387; N 0.396 -0.781 1.336; H -0.803 -0.210 1.533; H 0.428 -1.780 1.206; H 1.202 -0.471 1.857"}}, "rates": {"method": "Transition-state theory for this one path, with no tunnelling or recrossing, for a free precursor molecule in 100 Pa of the co-reactant. It's capped where the step or its reverse would outrun the collisions of hard spheres 5 Å across. Where the two bind by over about 90 kJ/mol, most of the precursor can be held as their complex, and reacts more slowly than this. It's the forward rate alone, in the high-pressure limit, so a small molecule at a reactor's pressure can be far slower, and a surface far faster. The rates aren't checked against measurements, and an error of 10 kJ/mol changes one 8-fold at 300 °C. The methods share their entropies, whose error can be tenfold too, and isn't in the spread.", "200 °C": {"log10_of_the_rate_per_s": {"ωB97M-V": -10.6, "PBE0-D3(BJ)": -9.7, "r²SCAN-D4": -9.9, "ωB97M(2)": -11.1, "CCSD(T)": -11.1}, "spread_across_methods_in_powers_of_ten": 1.4, "in_ωB97M-V": {"set_by": "the saddle", "ΔH_kJ_per_mol": 113, "log10_of_the_prefactor_of_exp(−ΔH/RT)_per_s": 1.8}}, "300 °C": {"log10_of_the_rate_per_s": {"ωB97M-V": -8.4, "PBE0-D3(BJ)": -7.6, "r²SCAN-D4": -7.7, "ωB97M(2)": -8.8, "CCSD(T)": -8.8}, "spread_across_methods_in_powers_of_ten": 1.1, "in_ωB97M-V": {"set_by": "the saddle", "ΔH_kJ_per_mol": 113, "log10_of_the_prefactor_of_exp(−ΔH/RT)_per_s": 1.9}}, "400 °C": {"log10_of_the_rate_per_s": {"ωB97M-V": -6.8, "PBE0-D3(BJ)": -6.1, "r²SCAN-D4": -6.2, "ωB97M(2)": -7.1, "CCSD(T)": -7.1}, "spread_across_methods_in_powers_of_ten": 1.0, "in_ωB97M-V": {"set_by": "the saddle", "ΔH_kJ_per_mol": 114, "log10_of_the_prefactor_of_exp(−ΔH/RT)_per_s": 2.1}}}, "species": [{"species": "B(OtBu)3", "name": "tris(tert-butoxy)borane", "formula": "C12H27BO3", "spin": "singlet", "starts_relaxed": {"by the learned potential": 48, "by DFT, until clearly higher": 1}, "in_PBE0-D3(BJ)": {"bonds_to_the_centre": [{"ligand": "OtBu", "count": 3, "distances_Å": {"B–O": 1.365}, "bond_order": 1.08, "relaxed_force_constant_N_per_m": 587, "ligand's_intrinsic_charge_e": -0.21}], "angles_degrees": {"O–B–O": [120]}, "centre's_charge_e": {"intrinsic": 0.64, "Bader": 2.38}, "dipole_moment_D": 0.0, "highest_filled_level_eV": -7.86, "orbital_gap_eV": 7.63, "zero_point_energy_kJ_per_mol": 1010.4, "entropy_at_298_K_J_per_mol_K": 583, "strongest_harmonic_infrared_bands_[cm⁻¹,km/mol]": [[1221, 542], [1387, 538], [1403, 502], [1421, 510], [3138, 151]], "atoms_Å": "B 0.000 0.000 0.000; C 1.931 -2.171 -1.028; C 0.700 -1.649 -1.754; C -0.065 -2.803 -2.381; C 1.075 -0.631 -2.819; O -0.218 -1.071 -0.818; H 2.489 -1.354 -0.574; H 2.585 -2.695 -1.729; H 1.636 -2.874 -0.247; H 0.552 -3.318 -3.119; H -0.965 -2.436 -2.876; H -0.362 -3.521 -1.615; H 0.176 -0.245 -3.302; H 1.699 -1.099 -3.583; H 1.625 0.202 -2.383; C -3.066 -0.025 -0.317; C -2.299 -0.126 0.993; C -2.209 -1.566 1.473; C -2.962 0.738 2.054; O -0.986 0.428 0.841; H -2.602 -0.639 -1.086; H -4.095 -0.360 -0.175; H -3.088 1.011 -0.659; H -1.736 -2.196 0.721; H -1.626 -1.619 2.394; H -3.208 -1.956 1.678; H -3.980 0.396 2.247; H -2.397 0.692 2.986; H -3.000 1.778 1.726; C 0.707 2.966 0.453; C 1.600 1.773 0.763; C 1.563 1.424 2.243; C 3.027 2.063 0.330; O 1.204 0.642 -0.023; H 1.068 3.851 0.981; H -0.319 2.771 0.759; H 0.722 3.177 -0.618; H 1.954 2.254 2.834; H 0.545 1.214 2.567; H 2.183 0.546 2.436; H 3.062 2.285 -0.738; H 3.429 2.919 0.875; H 3.665 1.199 0.523"}}, {"species": "NH3", "name": "ammonia", "formula": "H3N", "smiles": "N", "spin": "singlet"}, {"species": "B(NH2)(OtBu)2", "name": "aminobis(tert-butoxy)borane", "formula": "C8H20BNO2", "spin": "singlet", "starts_relaxed": {"by the learned potential": 40, "by DFT, until clearly higher": 1}, "in_PBE0-D3(BJ)": {"bonds_to_the_centre": [{"ligand": "NH2", "count": 1, "distances_Å": {"B–N": 1.417}, "bond_order": 1.18, "relaxed_force_constant_N_per_m": 583, "ligand's_intrinsic_charge_e": -0.13}, {"ligand": "OtBu", "count": 2, "distances_Å": {"B–O": 1.371}, "bond_order": 1.07, "relaxed_force_constant_N_per_m": 575, "ligand's_intrinsic_charge_e": -0.23}], "angles_degrees": {"N–B–O": [115, 126], "O–B–O": [120]}, "centre's_charge_e": {"intrinsic": 0.58, "Bader": 2.35}, "dipole_moment_D": 1.69, "highest_filled_level_eV": -7.15, "orbital_gap_eV": 6.88, "zero_point_energy_kJ_per_mol": 747.3, "entropy_at_298_K_J_per_mol_K": 503, "strongest_harmonic_infrared_bands_[cm⁻¹,km/mol]": [[1226, 282], [1383, 582], [1406, 157], [1420, 325], [1621, 241]], "atoms_Å": "B 0.000 0.000 0.000; N -0.824 0.939 -0.667; H -1.346 0.656 -1.476; H -0.947 1.897 -0.410; C 0.296 -2.784 1.310; C 0.728 -2.400 -0.099; C 0.355 -3.506 -1.074; C 2.226 -2.138 -0.163; O 0.002 -1.256 -0.549; H -0.785 -2.933 1.341; H 0.563 -2.006 2.023; H 0.779 -3.715 1.611; H -0.723 -3.679 -1.052; H 0.637 -3.224 -2.089; H 0.863 -4.436 -0.815; H 2.779 -3.046 0.086; H 2.513 -1.353 0.536; H 2.509 -1.831 -1.172; C -0.411 1.899 2.448; C 0.919 1.463 1.846; C 1.889 1.115 2.965; C 1.527 2.549 0.969; O 0.763 0.253 1.111; H -0.826 1.094 3.055; H -0.267 2.773 3.086; H -1.145 2.156 1.685; H 2.837 0.772 2.548; H 2.081 1.983 3.598; H 1.478 0.317 3.585; H 2.468 2.198 0.542; H 0.871 2.832 0.147; H 1.731 3.443 1.563"}}, {"species": "tBuOH", "name": "tert-butanol", "formula": "C4H10O", "smiles": "CC(C)(C)O", "spin": "singlet"}], "run_times": ["search over shapes, conformers and spins, with the learned potential OrbMol-v2, 4 runs (4 to 43 atoms): 11 to 226 s each on 4 vCPUs (AMD EPYC).", "PBE0-D3(BJ) relaxations and vibrations, in the DFT code, 2 runs (32 to 43 atoms): 147 to 307 s each on 16 vCPUs (AMD EPYC).", "single points in four functionals, with PBE0's charges and bond orders, in the DFT code, 3 runs (32 to 47 atoms): 127 to 475 s each on 16 vCPUs (AMD EPYC).", "PBE0-D3(BJ) relaxations and vibrations, in the DFT code, 2 runs (4 to 15 atoms): 7 to 30 s each on 4 vCPUs (AMD EPYC).", "single points in four functionals, with PBE0's charges and bond orders, in the DFT code, 2 runs (4 to 15 atoms): 15 to 38 s each on 4 vCPUs (AMD EPYC).", "CCSD(T) in a triple-zeta basis, and MP2 in a quadruple-zeta one, in the DFT code, 3 runs (32 to 47 atoms): 61 to 211 s each on one H200.", "CCSD(T) in a triple-zeta basis, and MP2 in a quadruple-zeta one, in the DFT code (4 atoms): 3 s on 4 vCPUs (AMD EPYC).", "CCSD(T) in a triple-zeta basis, and MP2 in a quadruple-zeta one, in the DFT code (15 atoms): 28 s on 16 vCPUs (AMD EPYC).", "search for the saddle point, with the learned potential OrbMol-v2 (47 atoms): 1,878 s on 4 vCPUs (AMD EPYC).", "PBE0-D3(BJ) saddle search and vibrations, in the DFT code (47 atoms): 502 s on 16 vCPUs (AMD EPYC)."]}